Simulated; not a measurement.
{"formula": "NaCdSe", "space_group": "P-1", "property": "electric field gradients and quadrupole couplings", "method": {"name": "r²SCAN+rVV10", "program": "dft", "known_error": "In our tests on 74 crystals, 83 quadrupole couplings of various elements lay typically 10% from the measured ones, and within 25% four times in five, though small ones can be far off."}, "notes": ["The gradients are for atoms at rest. Vzz is the tensor's principal value of largest size. A coupling is the size of eQVzz/h, for the isotope's tabulated quadrupole moment Q (Stone, IAEA, INDC(NDS)-0833, 2021).", "The remaining notes are on the crystal's structure and ground state.", "The gap in r²SCAN+rVV10 is typically 20 to 30% too narrow, by our tests."], "caution": "Some of these results are doubtful; see the notes after them.", "values": {"sites": {"Na": {"Vzz_1e21_V_per_m2": -0.54, "asymmetry": 0.8, "Vzz_axis": "towards a neighbouring Se", "isotope": "23Na", "quadrupole_coupling_size_MHz": 1.36, "highest_NQR_line_MHz": 0.747}, "Cd": {"Vzz_1e21_V_per_m2": -13.1, "asymmetry": 0.13}, "Se": {"Vzz_1e21_V_per_m2": 5.5, "asymmetry": 0.57}}}, "structure": {"cell": {"a": 4.101, "b": 5.719, "c": 6.875, "alpha": 70, "beta": 77.39, "gamma": 78.39}, "sites": [["Na", "2i", 0.1739, 0.2101, 0.1134], ["Cd", "2i", 0.368, 0.2173, 0.5492], ["Se", "2i", 0.2386, 0.6612, 0.2192]], "relaxed_in": "r²SCAN+rVV10", "starting_structure": "a calculated one from the Alexandria database"}, "ground_state": {"method": "r²SCAN+rVV10", "program": "dft", "energy_above_hull_meV_per_atom": 62, "magnetic_order": "none"}, "notes_on_the_results": {"notes": ["Where the asymmetry is near 1, Vzz's sign and axis say little."]}, "run_times": {"this_property": ["r²SCAN+rVV10 single point with electric field gradients (6 atoms, 270 k-points): 9 s on 16 vCPUs (Intel Xeon)."]}}